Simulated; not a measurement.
{"formula": "C10H20O3S2", "space_group": "P-1", "property": "electric field gradients and quadrupole couplings", "method": {"name": "r²SCAN+rVV10", "program": "dft", "known_error": "In our tests on 74 crystals, 83 quadrupole couplings of various elements lay typically 10% from the measured ones, and within 25% four times in five, though small ones can be far off."}, "notes": ["The gradients are for atoms at rest. Vzz is the tensor's principal value of largest size. A coupling is the size of eQVzz/h, for the isotope's tabulated quadrupole moment Q (Stone, IAEA, INDC(NDS)-0833, 2021). A site's number counts its element's sites in the structure's order.", "Our tests had no ²H. Where water or a CH₃, NH₃ or NH₄ group turns, a measured coupling is an average, and can be far smaller.", "The remaining notes are on the crystal's structure and ground state.", "In a crystal of molecules, the gap in r²SCAN+rVV10 was typically 35 to 45% narrower than by G₀W₀ in our tests."], "caution": "Some of these results are doubtful; see the notes after them.", "values": {"sites": {"C1": {"Vzz_1e21_V_per_m2": 2.43, "asymmetry": 0.4}, "C2": {"Vzz_1e21_V_per_m2": 2.5, "asymmetry": 0.48}, "C3": {"Vzz_1e21_V_per_m2": 3.69, "asymmetry": 0.1}, "C4": {"Vzz_1e21_V_per_m2": 3.68, "asymmetry": 0.11}, "C5": {"Vzz_1e21_V_per_m2": 2.31, "asymmetry": 0.32}, "C6": {"Vzz_1e21_V_per_m2": 3.67, "asymmetry": 0.1}, "C7": {"Vzz_1e21_V_per_m2": 3.83, "asymmetry": 0.27}, "C8": {"Vzz_1e21_V_per_m2": 3.55, "asymmetry": 0.22}, "C9": {"Vzz_1e21_V_per_m2": 3.71, "asymmetry": 0.17}, "C10": {"Vzz_1e21_V_per_m2": 2.45, "asymmetry": 0.21}, "H1": {"Vzz_1e21_V_per_m2": 2.74, "asymmetry": 0.04, "isotope": "2H", "quadrupole_coupling_size_MHz": 0.19, "highest_NQR_line_MHz": 0.144}, "H2": {"Vzz_1e21_V_per_m2": 2.59, "asymmetry": 0.06, "isotope": "2H", "quadrupole_coupling_size_MHz": 0.179, "highest_NQR_line_MHz": 0.137}, "H3": {"Vzz_1e21_V_per_m2": 2.7, "asymmetry": 0.03, "isotope": "2H", "quadrupole_coupling_size_MHz": 0.187, "highest_NQR_line_MHz": 0.141}, "H4": {"Vzz_1e21_V_per_m2": 2.69, "asymmetry": 0.03, "isotope": "2H", "quadrupole_coupling_size_MHz": 0.186, "highest_NQR_line_MHz": 0.141}, "H5": {"Vzz_1e21_V_per_m2": 2.73, "asymmetry": 0.04, "isotope": "2H", "quadrupole_coupling_size_MHz": 0.189, "highest_NQR_line_MHz": 0.143}, "H6": {"Vzz_1e21_V_per_m2": 2.62, "asymmetry": 0.04, "isotope": "2H", "quadrupole_coupling_size_MHz": 0.181, "highest_NQR_line_MHz": 0.138}, "H7": {"Vzz_1e21_V_per_m2": 2.57, "asymmetry": 0.07, "isotope": "2H", "quadrupole_coupling_size_MHz": 0.178, "highest_NQR_line_MHz": 0.137}, "H8": {"Vzz_1e21_V_per_m2": 2.56, "asymmetry": 0.08, "isotope": "2H", "quadrupole_coupling_size_MHz": 0.177, "highest_NQR_line_MHz": 0.136}, "H9": {"Vzz_1e21_V_per_m2": 2.56, "asymmetry": 0.07, "isotope": "2H", "quadrupole_coupling_size_MHz": 0.177, "highest_NQR_line_MHz": 0.136}, "H10": {"Vzz_1e21_V_per_m2": 2.59, "asymmetry": 0.06, "isotope": "2H", "quadrupole_coupling_size_MHz": 0.179, "highest_NQR_line_MHz": 0.137}, "H11": {"Vzz_1e21_V_per_m2": 2.63, "asymmetry": 0.06, "isotope": "2H", "quadrupole_coupling_size_MHz": 0.182, "highest_NQR_line_MHz": 0.139}, "H12": {"Vzz_1e21_V_per_m2": 2.6, "asymmetry": 0.07, "isotope": "2H", "quadrupole_coupling_size_MHz": 0.179, "highest_NQR_line_MHz": 0.138}, "H13": {"Vzz_1e21_V_per_m2": 2.78, "asymmetry": 0.04, "isotope": "2H", "quadrupole_coupling_size_MHz": 0.192, "highest_NQR_line_MHz": 0.146}, "H14": {"Vzz_1e21_V_per_m2": 2.58, "asymmetry": 0.06, "isotope": "2H", "quadrupole_coupling_size_MHz": 0.178, "highest_NQR_line_MHz": 0.136}, "H15": {"Vzz_1e21_V_per_m2": 2.59, "asymmetry": 0.07, "isotope": "2H", "quadrupole_coupling_size_MHz": 0.179, "highest_NQR_line_MHz": 0.137}, "H16": {"Vzz_1e21_V_per_m2": 2.7, "asymmetry": 0.04, "isotope": "2H", "quadrupole_coupling_size_MHz": 0.187, "highest_NQR_line_MHz": 0.142}, "H17": {"Vzz_1e21_V_per_m2": 2.63, "asymmetry": 0.08, "isotope": "2H", "quadrupole_coupling_size_MHz": 0.182, "highest_NQR_line_MHz": 0.14}, "H18": {"Vzz_1e21_V_per_m2": 2.76, "asymmetry": 0.05, "isotope": "2H", "quadrupole_coupling_size_MHz": 0.19, "highest_NQR_line_MHz": 0.145}, "H19": {"Vzz_1e21_V_per_m2": 2.69, "asymmetry": 0.07, "isotope": "2H", "quadrupole_coupling_size_MHz": 0.186, "highest_NQR_line_MHz": 0.143}, "H20": {"Vzz_1e21_V_per_m2": 2.56, "asymmetry": 0.07, "isotope": "2H", "quadrupole_coupling_size_MHz": 0.177, "highest_NQR_line_MHz": 0.136}, "O1": {"Vzz_1e21_V_per_m2": -18.9, "asymmetry": 0.88, "Vzz_axis": "at 90° to its shortest bond (to C)", "isotope": "17O", "quadrupole_coupling_size_MHz": 11.7, "highest_NQR_line_MHz": 3.16}, "O2": {"Vzz_1e21_V_per_m2": -18.9, "asymmetry": 0.87, "Vzz_axis": "at 90° to its shortest bond (to C)", "isotope": "17O", "quadrupole_coupling_size_MHz": 11.7, "highest_NQR_line_MHz": 3.16}, "O3": {"Vzz_1e21_V_per_m2": -18.7, "asymmetry": 0.93, "Vzz_axis": "at 89° to its shortest bond (to C)", "isotope": "17O", "quadrupole_coupling_size_MHz": 11.6, "highest_NQR_line_MHz": 3.1}, "S1": {"Vzz_1e21_V_per_m2": -25.8, "asymmetry": 0.64, "isotope": "33S", "quadrupole_coupling_size_MHz": 43.3, "highest_NQR_line_MHz": 23.1}, "S2": {"Vzz_1e21_V_per_m2": -25.5, "asymmetry": 0.62, "isotope": "33S", "quadrupole_coupling_size_MHz": 42.7, "highest_NQR_line_MHz": 22.7}}}, "structure": {"cell": {"a": 7.058, "b": 9.023, "c": 9.894, "alpha": 80.3, "beta": 86.04, "gamma": 74.28}, "sites": [["C", "2i", 0.0233, 0.1541, 0.3075], ["C", "2i", 0.0408, 0.142, 0.1554], ["C", "2i", 0.0731, 0.7123, 0.3259], ["C", "2i", 0.1983, 0.5711, 0.4121], ["C", "2i", 0.2227, 0.5933, 0.9907], ["C", "2i", 0.2241, 0.1868, 0.7887], ["C", "2i", 0.2766, 0.4951, 0.8771], ["C", "2i", 0.3899, 0.3171, 0.4025], ["C", "2i", 0.3931, 0.2305, 0.8425], ["C", "2i", 0.4138, 0.1757, 0.3338], ["H", "2i", 0.0199, 0.7251, 0.6746], ["H", "2i", 0.0428, 0.8111, 0.3831], ["H", "2i", 0.0854, 0.904, 0.6413], ["H", "2i", 0.1042, 0.0207, 0.1412], ["H", "2i", 0.0892, 0.5776, 0.0472], ["H", "2i", 0.1357, 0.2109, 0.1002], ["H", "2i", 0.1294, 0.5464, 0.5133], ["H", "2i", 0.1519, 0.7425, 0.2298], ["H", "2i", 0.1349, 0.1461, 0.8752], ["H", "2i", 0.1531, 0.516, 0.809], ["H", "2i", 0.2823, 0.0905, 0.7296], ["H", "2i", 0.3386, 0.5964, 0.4278], ["H", "2i", 0.341, 0.5599, 0.0642], ["H", "2i", 0.3629, 0.2894, 0.5133], ["H", "2i", 0.401, 0.5241, 0.8152], ["H", "2i", 0.4045, 0.2091, 0.2226], ["H", "2i", 0.4774, 0.2796, 0.7573], ["H", "2i", 0.4392, 0.9008, 0.6452], ["H", "2i", 0.4923, 0.1248, 0.8958], ["H", "2i", 0.4724, 0.646, 0.6131], ["O", "2i", 0.1052, 0.3171, 0.7046], ["O", "2i", 0.2329, 0.4402, 0.3431], ["O", "2i", 0.3326, 0.3356, 0.9391], ["S", "2i", 0.1945, 0.7985, 0.9297], ["S", "2i", 0.2505, 0.0533, 0.3962]], "relaxed_in": "r²SCAN+rVV10", "starting_structure": "a measured one from the Crystallography Open Database"}, "ground_state": {"method": "r²SCAN+rVV10", "program": "dft", "energy_above_hull_meV_per_atom": 162, "magnetic_order": "none"}, "notes_on_the_results": {"notes": ["By Löwdin's projections, O1's p orbital along the axis of Vzz holds 1.89 electrons, and the two across it 1.43 each on average; O2's p orbital along the axis of Vzz holds 1.89 electrons, and the two across it 1.43 each on average; O3's p orbital along the axis of Vzz holds 1.89 electrons, and the two across it 1.43 each on average. These counts move charge from anions to cations, so they compare only between sites with like neighbours, and to about 0.03 electron. In our tests such counts followed large changes of a gradient, but not always those of about 10%.", "Where the asymmetry is near 1, Vzz's sign and axis say little."]}, "run_times": {"this_property": ["r²SCAN+rVV10 single point with electric field gradients (70 atoms, 72 k-points): 22 s on 16 vCPUs (AMD EPYC).", "r²SCAN+rVV10 single point (70 atoms, 72 k-points): 29 s on 16 vCPUs (AMD EPYC).", "Together these used 14 vCPU-minutes."]}}